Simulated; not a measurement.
{"formula": "LiNb3O8", "space_group": "C2/c", "property": "Seebeck coefficient against doping and temperature", "of": {"carriers": "holes"}, "method": {"name": "Boltzmann equation at a constant relaxation time, on r²SCAN's bands with spin–orbit coupling", "program": "The DFT code and BoltzTraP2 26.3.1", "known_error": "In our only tests with gaps over 1 eV in r²SCAN, on three oxides and TiCoSb, whose gaps reach 2.2 eV, it fell short of all 14 measured coefficients, typically by a third."}, "notes": ["BoltzTraP2 interpolated the bands from 175 k-points that symmetry leaves distinct, and misses further points near the edges by about 1 meV.", "Each mass is that of one parabolic band with as many holes and the same conductivity or Seebeck coefficient.", "The values without an axis are for grains of all orientations side by side. In so low a symmetry the axes are the conductivity's principal ones, which are found anew at each doping and temperature.", "While one sign of carrier conducts, the coefficient depends on how the relaxation time changes with energy, and not on its length. The second set of values has scattering in proportion to the density of states, which in doped crystals missed measurements by more, nearly always falling short, and sometimes had the wrong sign.", "Doping only moves the Fermi level in the static crystal's bands, which is crude at 10²¹ per cm³. Phonon drag and polarons are left out, and whether the crystal can be so doped or so heated isn't calculated.", "The remaining notes are on the crystal's structure and ground state.", "In a wide-gap oxide of Ti, V, Nb, Ta, Mo or W, the gap in r²SCAN is typically 0 to 15% below the measured edge of absorption, by our tests."], "caution": "Some of these results are doubtful; see the notes after them.", "structure": {"cell": {"a": 9.47, "b": 11.601, "c": 5.021, "beta": 90.96}, "sites": [["Li", "4e", 0, 0.1607, 0.25], ["Nb", "4e", 0, 0.6622, 0.25], ["Nb", "8f", 0.237, 0.0908, 0.7494], ["O", "8f", 0.1154, 0.197, 0.6016], ["O", "8f", 0.1182, 0.3202, 0.074], ["O", "8f", 0.1311, 0.4363, 0.5779], ["O", "8f", 0.1469, 0.0493, 0.0656]], "relaxed_in": "r²SCAN", "starting_structure": "a guess, made by putting other elements into another crystal's structure, and relaxing or resizing it with learned potentials"}, "values": {"net_doping_per_cm3": [1e+18, 1e+19, 1e+20, 1e+21], "seebeck_coefficient_microvolt_per_K": {"300 K": [669, 471, 281, 132], "600 K": [787, 589, 392, 204], "900 K": [838, 640, 442, 247]}, "seebeck_coefficient_with_scattering_by_density_of_states_microvolt_per_K": {"300 K": [581, 383, 189, 24], "600 K": [696, 498, 301, 115], "900 K": [763, 564, 367, 175]}, "seebeck_coefficient_by_axis_microvolt_per_K": {"best conducting": {"300 K": [652, 454, 262, 114], "600 K": [769, 571, 374, 188], "900 K": [824, 625, 428, 234]}, "second": {"300 K": [693, 496, 306, 157], "600 K": [808, 610, 412, 221], "900 K": [850, 652, 453, 256]}, "third": {"300 K": [718, 521, 327, 156], "600 K": [814, 615, 418, 225], "900 K": [862, 664, 466, 270]}}, "conductivity_over_relaxation_time_1e18_per_ohm_m_s": {"300 K": [0.0093, 0.093, 0.88, 6.4], "600 K": [0.0049, 0.049, 0.48, 4.2], "900 K": [0.0033, 0.033, 0.32, 3.0]}, "conductivity_over_relaxation_time_by_axis_1e18_per_ohm_m_s": {"best conducting": {"300 K": [0.018, 0.18, 1.7, 11], "600 K": [0.0082, 0.082, 0.8, 6.7], "900 K": [0.0051, 0.051, 0.5, 4.6]}, "second": {"300 K": [0.0065, 0.065, 0.63, 5.3], "600 K": [0.0042, 0.042, 0.41, 3.8], "900 K": [0.003, 0.03, 0.3, 2.8]}, "third": {"300 K": [0.0032, 0.032, 0.32, 3.0], "600 K": [0.0023, 0.023, 0.22, 2.1], "900 K": [0.0017, 0.017, 0.17, 1.6]}}, "fermi_level_below_the_valence_band_top_eV": {"300 K": [-0.14, -0.08, -0.02, 0.06], "600 K": [-0.36, -0.24, -0.12, 0.01], "900 K": [-0.6, -0.42, -0.24, -0.06]}, "conductivity_mass_in_electron_masses": {"300 K": [3.0, 3.0, 3.2, 4.4], "600 K": [5.8, 5.8, 5.9, 6.7], "900 K": [8.6, 8.6, 8.7, 9.4]}, "seebeck_mass_in_electron_masses": {"300 K": [3.9, 3.9, 4.0, 5.1], "600 K": [4.9, 4.9, 4.9, 5.0], "900 K": [4.8, 4.8, 4.8, 4.8]}, "highest_power_factor_over_relaxation_time_1e10_W_per_m_K2_s": {"300 K": 11, "600 K": 17, "900 K": 18}, "doping_at_that_power_factor_per_cm3": {"300 K": 1e+21, "600 K": 1e+21, "900 K": 1e+21}, "seebeck_coefficient_at_that_power_factor_microvolt_per_K": {"300 K": 134, "600 K": 204, "900 K": 247}, "gap_of_these_bands_eV": 3.37}, "ground_state": {"method": "r²SCAN", "program": "dft", "energy_above_hull_meV_per_atom": 0, "magnetic_order": "none"}, "notes_on_the_results": {"notes": ["The bands have a gap of 3.37 eV, against a gap of 3.37 eV without spin–orbit coupling.", "Within 0.3 eV of their top, the valence bands have maxima at Γ (one valley) and at Γ (one valley, 0.10 eV lower).", "The highest power factor is sought among the dopings of 10¹⁷ to 10²¹ per cm³ that give the coefficient the carriers' own sign, and leave the Fermi level within 0.5 eV of the gap. At 600 and 900 K it is still rising at one of those limits."]}, "run_times": {"this_property": ["r²SCAN+SOC single point with band energies, 3 runs (24 atoms, 36 k-points): from 16 s (bands at 12 k-points) to 87 s (bands at 151 k-points) on 16 vCPUs (AMD EPYC), summing to 2.2 min.", "BoltzTraP2, band interpolation and Boltzmann transport (24 atoms, 24 bands, 175 irreducible k-points): 8 s on 4 vCPUs (AMD EPYC).", "BoltzTraP2, band interpolation and search for valleys (24 atoms, 24 bands, 175 irreducible k-points): 3 s on 4 vCPUs (AMD EPYC).", "Together these used 36 vCPU-minutes."]}}